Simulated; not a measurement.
{"material": "BaTiO₃/SrSn₀.₅Ti₀.₅O₃ on SrSn₀.₅Ti₀.₅O₃(001)", "family": "junctions of perovskite oxides", "design": {"substrate": "SrSn0.5Ti0.5O3", "face": "001", "first": "BaTiO3", "second": "SrSn0.5Ti0.5O3"}, "junction": "BaTiO₃/SrSn₀.₅Ti₀.₅O₃ on SrSn₀.₅Ti₀.₅O₃(001)", "structure": "perovskite", "substrate": "SrSn₀.₅Ti₀.₅O₃", "face": "(001)", "method": {"program": "dft", "version": "0.2.0 for most permittivities and relaxations of superlattices", "settings": "PAW at 520 eV. Each layer is relaxed in r²SCAN as a strained bulk crystal. Its band edges are those of a dielectric-dependent hybrid, which is PBE0 with its share of exact exchange set once to the inverse of the layer's electronic permittivity in r²SCAN. r²SCAN adds the shifts from a finer k-mesh and from spin–orbit coupling. The potentials at the atoms of an r²SCAN superlattice line up the two layers, whose middles are held while the interfaces relax, and the barriers are the mean of its two interfaces'."}, "check_against_measurements": {"summary": "The barrier for holes was compared with five measured junctions (Schafranek et al., 2011; Treske et al., 2015; Baniecki et al., 2017; Kim et al., 2019; Hoffmann et al., 2026), which are too few for a verdict. Two of the five are photoemission values that their authors think 0.3 and 0.4 eV too small, and two more junctions were left out since laboratories disagree. Its mean error was 0.58 eV in a value, more than the measured values' mean size of 0.34 eV, and 0.43 eV in a change between two junctions, which beats predicting no change (0.73 eV) only through one of the five. Two barriers calculated as 1.1 eV were measured as 0.16 and 0.30 eV, and one calculated as −0.54 eV as 0.15 eV. HSE06, which hadn't been chosen beforehand, did better on the same five, with 0.37 eV in a value and 0.16 eV in a change. The barrier for electrons did worse than predicting no change, with a mean error of 1.2 eV on six junctions, whose values were derived from valence offsets and gaps, or from tunnelling fits that their authors call underestimates (Kim et al., 2017 and 2019; Cho et al., 2021). Alloys and the gaps are unchecked.", "properties": {"barrier for holes": {"bar": "missed, with too few cases, an error in a change of 0.43 eV, against a bar of 0.35 and 0.73 for predicting no change, and an error in a value of 0.58 eV, against a bar of 0.17", "least_change_taken_as_resolved": "0.75 eV"}}, "failed": {"barrier for electrons": "an error in a change of 0.83 eV, against a bar of 0.13 and 0.27 for predicting no change"}}, "warnings": "An alloy is one small ordered cell, the interfaces are undoped, and the atoms don't vibrate. Whether a layer could be grown, or would relax its strain, separate or take another structure, is untested. Each bulk layer keeps a centre of inversion, so a ferroelectric is calculated unpolarised. The superlattice's free planes can polarise. In five junctions with a titanate, barring their moves in the plane changed the r²SCAN line-up by up to 0.05 eV. Relaxed in the DFT code's r²SCAN, eleven alloys' lattice constants lay from 0.1% below to 0.8% above the interpolated ones, so an alloy's strains can be out by that much. Two B cations in equal amounts are in rock-salt order, whose gap may be far from a random alloy's. The layers share an AO plane at one interface and a BO₂ plane at the other, and the barriers are the mean of the two. Those planes leave no charge even where the cations' valences differ, so any electron gas is left out.", "definitions": "The barrier for electrons is the second layer's conduction edge less the first's, and that for holes is the first's valence edge less the second's. Of the four methods, the last is the result, and the only one that the check against measurements speaks of. The substrate only sets the lattice in the plane. Strain is positive under tension, against a lattice that in an alloy is interpolated linearly between calculated ones.", "barriers_from_the_first_layer_into_the_second_eV": {"r²SCAN": {"electrons": 1.234, "holes": 0.247}, "HSE06": {"electrons": 1.269, "holes": 0.296}, "dielectric-dependent hybrid": {"electrons": 1.435, "holes": 0.604}, "that hybrid with spin–orbit coupling": {"electrons": 1.445, "holes": 0.607}}, "calculated_alignment": "straddling (type I)", "layers": [{"material": "BaTiO₃", "is_an_ordered_model_of_an_alloy": false, "strains_along_the_cell_vectors_in_the_plane_percent": [-0.46, -0.46], "principal_strains_in_the_plane_percent": [-0.46, -0.46], "strain_along_the_growth_percent": 0.33, "mean_bonds_A": {"Ti–O": 1.993}, "mean_B_O_B_angles_degrees": {"in the plane": 180.0, "across the plane": 180.0}, "electronic_permittivity_r2scan": 6.03, "share_of_exact_exchange": 0.166, "orbitals_of_the_edges_r2scan": {"valence": {"O 2p": 1.0}, "conduction": {"Ti 3d": 1.0}}, "gap_eV": {"r²SCAN": 2.171, "HSE06": 3.223, "dielectric-dependent hybrid": 3.212, "that hybrid with spin–orbit coupling": 3.199}, "structure_before_relaxing_A": {"symbols": ["O", "O", "O", "O", "O", "O", "O", "O", "O", "O", "O", "O", "Ti", "Ti", "Ti", "Ti", "Ba", "Ba", "Ba", "Ba"], "cell": [[5.623, 0.0, 0.0], [0.0, 5.623, 0.0], [0.0, 0.0, 8.010141]], "positions": [[1.265175, 1.546325, -0.200276], [4.076675, 1.265175, 0.200276], [1.546325, 4.357825, -0.200276], [4.357825, 4.076675, 0.200276], [0.281119, 0.0, 2.002535], [2.530381, 2.8115, 2.002535], [1.265175, 1.546325, 4.205346], [4.076675, 1.265175, 3.804795], [1.546325, 4.357825, 4.205346], [4.357825, 4.076675, 3.804795], [-0.281119, 0.0, 6.007606], [3.092619, 2.8115, 6.007606], [0.0, 0.0, 0.0], [2.8115, 2.8115, 0.0], [0.0, 0.0, 4.00507], [2.8115, 2.8115, 4.00507], [2.8115, 0.0, 2.002535], [0.0, 2.8115, 2.002535], [2.8115, 0.0, 6.007606], [0.0, 2.8115, 6.007606]]}, "structure_after_relaxing_A": {"symbols": ["O", "O", "O", "O", "O", "O", "O", "O", "O", "O", "O", "O", "Ti", "Ti", "Ti", "Ti", "Ba", "Ba", "Ba", "Ba"], "cell": [[5.623, 0.0, 0.0], [0.0, 5.623, 0.0], [0.0, 0.0, 8.014639]], "positions": [[1.405773, 1.405782, 8.014635], [4.217273, 1.405718, 4e-06], [1.405727, 4.217282, 8.014635], [4.217227, 4.217218, 4e-06], [6.2e-05, 2e-05, 2.00366], [2.811438, 2.81152, 2.00366], [1.405773, 1.405782, 4.007323], [4.217273, 1.405718, 4.007315], [1.405727, 4.217282, 4.007323], [4.217227, 4.217218, 4.007315], [5.622938, -2e-05, 6.010979], [2.811562, 2.81148, 6.010979], [-0.0, 0.0, 0.0], [2.8115, 2.8115, 0.0], [-0.0, 0.0, 4.007319], [2.8115, 2.8115, 4.007319], [2.811554, 7e-06, 2.00366], [-5.4e-05, 2.811507, 2.00366], [2.811446, -7e-06, 6.010979], [5.4e-05, 2.811493, 6.010979]]}}, {"material": "SrSn₀.₅Ti₀.₅O₃", "is_an_ordered_model_of_an_alloy": true, "strains_along_the_cell_vectors_in_the_plane_percent": [0.0, 0.0], "principal_strains_in_the_plane_percent": [0.0, 0.0], "strain_along_the_growth_percent": -0.07, "mean_bonds_A": {"Sn–O": 2.05, "Ti–O": 1.96}, "mean_B_O_B_angles_degrees": {"in the plane": 165.6, "across the plane": 163.9}, "electronic_permittivity_r2scan": 4.54, "share_of_exact_exchange": 0.22, "orbitals_of_the_edges_r2scan": {"valence": {"O 2p": 0.996}, "conduction": {"O 2s": 0.089, "O 2p": 0.083, "Sn 5s": 0.169, "Ti 3d": 0.655}}, "gap_eV": {"r²SCAN": 3.652, "HSE06": 4.788, "dielectric-dependent hybrid": 5.251, "that hybrid with spin–orbit coupling": 5.251}, "structure_before_relaxing_A": {"symbols": ["O", "O", "O", "O", "O", "O", "O", "O", "O", "O", "O", "O", "Sn", "Ti", "Ti", "Sn", "Sr", "Sr", "Sr", "Sr"], "cell": [[5.623, 0.0, 0.0], [0.0, 5.623, 0.0], [0.0, 0.0, 7.953]], "positions": [[1.265175, 1.546325, -0.198803], [4.076675, 1.265175, 0.198803], [1.546325, 4.357825, -0.198803], [4.357825, 4.076675, 0.198803], [0.281181, 0.0, 1.98825], [2.530319, 2.8115, 1.98825], [1.265175, 1.546325, 4.175303], [4.076675, 1.265175, 3.777697], [1.546325, 4.357825, 4.175303], [4.357825, 4.076675, 3.777697], [-0.281181, 0.0, 5.96475], [3.092681, 2.8115, 5.96475], [0.0, 0.0, 0.0], [2.8115, 2.8115, 0.0], [0.0, 0.0, 3.9765], [2.8115, 2.8115, 3.9765], [2.8115, 0.0, 1.98825], [0.0, 2.8115, 1.98825], [2.8115, 0.0, 5.96475], [0.0, 2.8115, 5.96475]]}, "structure_after_relaxing_A": {"symbols": ["O", "O", "O", "O", "O", "O", "O", "O", "O", "O", "O", "O", "Sn", "Ti", "Ti", "Sn", "Sr", "Sr", "Sr", "Sr"], "cell": [[5.623, 0.0, 0.0], [0.0, 5.623, 0.0], [-0.008905, 0.0, 7.947456]], "positions": [[1.328224, 1.538531, 7.742741], [4.08254, 1.334478, 0.206767], [1.531555, 4.288522, 7.740688], [4.285872, 4.084469, 0.204715], [0.276612, 0.025645, 2.032455], [2.530435, 2.837145, 1.941273], [1.266588, 1.477022, 4.180495], [4.144176, 1.272969, 3.769013], [1.469919, 4.350031, 4.178443], [4.347508, 4.145978, 3.766961], [5.337483, -0.025645, 5.915001], [3.08366, 2.785855, 6.006182], [-0.0, 0.0, -0.0], [2.8115, 2.8115, 0.0], [-0.004452, 0.0, 3.973728], [2.807048, 2.8115, 3.973728], [2.825428, -0.067277, 1.986226], [-0.01838, 2.744223, 1.987502], [2.788667, 0.067277, 5.96123], [0.009476, 2.878777, 5.959953]]}}], "superlattice": {"thicknesses_A": {"BaTiO₃": 22.0, "SrSn₀.₅Ti₀.₅O₃": 25.8}, "atoms_held": [1, 3, 6, 8, 11, 14, 17, 20, 23, 26, 29, 31, 34, 36, 39, 42, 45, 48, 51, 53, 56, 59, 63, 66, 70, 73, 76, 79, 82, 85, 89, 92, 95, 98, 102, 105, 108, 111, 115, 118], "structure_before_relaxing_A": {"symbols": ["O", "O", "O", "O", "O", "O", "O", "O", "O", "O", "O", "O", "O", "O", "O", "O", "O", "O", "O", "O", "O", "O", "O", "O", "O", "O", "O", "O", "O", "O", "O", "O", "O", "Ti", "Ti", "Ti", "Ti", "Ti", "Ti", "Ti", "Ti", "Ti", "Ti", "Ti", "Ba", "Ba", "Ba", "Ba", "Ba", "Ba", "Ba", "Ba", "Ba", "Ba", "Ba", "O", "O", "O", "O", "O", "O", "O", "O", "O", "O", "O", "O", "O", "O", "O", "O", "O", "O", "O", "O", "O", "O", "O", "O", "O", "O", "O", "O", "O", "O", "O", "O", "O", "O", "O", "O", "O", "O", "O", "Sn", "Sn", "Sn", "Ti", "Ti", "Ti", "Ti", "Ti", "Ti", "Ti", "Sn", "Sn", "Sn", "Sr", "Sr", "Sr", "Sr", "Sr", "Sr", "Sr", "Sr", "Sr", "Sr", "Sr", "Sr", "Sr"], "cell": [[5.623, 0.0, 0.0], [0.0, 5.623, 0.0], [-0.028941, 0.0, 47.869489]], "positions": [[1.405773, 1.405782, -4e-06], [1.405773, 1.405782, 8.014635], [1.405773, 1.405782, 16.029274], [4.217273, 1.405718, 8.014643], [4.217273, 1.405718, 16.029282], [1.405727, 4.217282, -4e-06], [1.405727, 4.217282, 8.014635], [1.405727, 4.217282, 16.029274], [4.217227, 4.217218, 8.014643], [4.217227, 4.217218, 16.029282], [6.2e-05, 2e-05, 2.00366], [6.2e-05, 2e-05, 10.018299], [6.2e-05, 2e-05, 18.032938], [2.811438, 2.81152, 2.00366], [2.811438, 2.81152, 10.018299], [2.811438, 2.81152, 18.032938], [1.405773, 1.405782, 4.007323], [1.405773, 1.405782, 12.021962], [1.405773, 1.405782, 20.036601], [4.217273, 1.405718, 4.007315], [4.217273, 1.405718, 12.021954], [4.217273, 1.405718, 20.036593], [1.405727, 4.217282, 4.007323], [1.405727, 4.217282, 12.021962], [1.405727, 4.217282, 20.036601], [4.217227, 4.217218, 4.007315], [4.217227, 4.217218, 12.021954], [4.217227, 4.217218, 20.036593], [-6.2e-05, 5.62298, 6.010979], [-6.2e-05, 5.62298, 14.025618], [2.811562, 2.81148, 6.010979], [2.811562, 2.81148, 14.025618], [2.811562, 2.81148, 22.040257], [0.0, 0.0, 0.0], [0.0, 0.0, 8.014639], [0.0, 0.0, 16.029278], [2.8115, 2.8115, 8.014639], [2.8115, 2.8115, 16.029278], [0.0, 0.0, 4.007319], [0.0, 0.0, 12.021958], [0.0, 0.0, 20.036597], [2.8115, 2.8115, 4.007319], [2.8115, 2.8115, 12.021958], [2.8115, 2.8115, 20.036597], [2.811554, 7e-06, 2.00366], [2.811554, 7e-06, 10.018299], [2.811554, 7e-06, 18.032938], [-5.4e-05, 2.811507, 2.00366], [-5.4e-05, 2.811507, 10.018299], [-5.4e-05, 2.811507, 18.032938], [2.811446, 5.622993, 6.010979], [2.811446, 5.622993, 14.025618], [5.4e-05, 2.811493, 6.010979], [5.4e-05, 2.811493, 14.025618], [5.4e-05, 2.811493, 22.040257], [1.334903, 1.538531, 23.822406], [1.325998, 1.538531, 31.769862], [1.317093, 1.538531, 39.717318], [4.080314, 1.334478, 24.233888], [4.071409, 1.334478, 32.181344], [4.062504, 1.334478, 40.1288], [4.08254, 1.334478, 0.206767], [1.538234, 4.288522, 23.820353], [1.529329, 4.288522, 31.767809], [1.520424, 4.288522, 39.715265], [4.283646, 4.084469, 24.231836], [4.274741, 4.084469, 32.179292], [4.265836, 4.084469, 40.126748], [4.285872, 4.084469, 0.204715], [0.274386, 0.025645, 26.059576], [0.265481, 0.025645, 34.007032], [0.256576, 0.025645, 41.954488], [2.528209, 2.837145, 25.968394], [2.519304, 2.837145, 33.91585], [2.510399, 2.837145, 41.863306], [1.264362, 1.477022, 28.207616], [1.255457, 1.477022, 36.155072], [1.246552, 1.477022, 44.102528], [4.14195, 1.272969, 27.796134], [4.133045, 1.272969, 35.74359], [4.12414, 1.272969, 43.691046], [1.467693, 4.350031, 28.205564], [1.458788, 4.350031, 36.15302], [1.449883, 4.350031, 44.100476], [4.345282, 4.145978, 27.794082], [4.336377, 4.145978, 35.741538], [4.327472, 4.145978, 43.688994], [5.344162, 5.597355, 21.994666], [5.335257, 5.597355, 29.942122], [5.326352, 5.597355, 37.889578], [5.317447, 5.597355, 45.837034], [3.081434, 2.785855, 30.033303], [3.072529, 2.785855, 37.980759], [3.063624, 2.785855, 45.928215], [-0.002226, 0.0, 24.027121], [-0.011131, 0.0, 31.974577], [-0.020036, 0.0, 39.922033], [2.809274, 2.8115, 24.027121], [2.800369, 2.8115, 31.974577], [2.791464, 2.8115, 39.922033], [2.8115, 2.8115, 0.0], [-0.006678, 0.0, 28.000849], [-0.015583, 0.0, 35.948305], [-0.024488, 0.0, 43.895761], [2.804822, 2.8115, 28.000849], [2.795917, 2.8115, 35.948305], [2.787012, 2.8115, 43.895761], [2.823202, 5.555723, 26.013347], [2.814297, 5.555723, 33.960803], [2.805392, 5.555723, 41.908259], [5.602394, 2.744223, 26.014623], [5.593489, 2.744223, 33.962079], [5.584584, 2.744223, 41.909535], [2.795346, 0.067277, 22.040895], [2.786441, 0.067277, 29.988351], [2.777536, 0.067277, 37.935807], [2.768631, 0.067277, 45.883263], [0.00725, 2.878777, 29.987074], [-0.001655, 2.878777, 37.93453], [-0.01056, 2.878777, 45.881986]]}, "structure_after_relaxing_A": {"symbols": ["O", "O", "O", "O", "O", "O", "O", "O", "O", "O", "O", "O", "O", "O", "O", "O", "O", "O", "O", "O", "O", "O", "O", "O", "O", "O", "O", "O", "O", "O", "O", "O", "O", "Ti", "Ti", "Ti", "Ti", "Ti", "Ti", "Ti", "Ti", "Ti", "Ti", "Ti", "Ba", "Ba", "Ba", "Ba", "Ba", "Ba", "Ba", "Ba", "Ba", "Ba", "Ba", "O", "O", "O", "O", "O", "O", "O", "O", "O", "O", "O", "O", "O", "O", "O", "O", "O", "O", "O", "O", "O", "O", "O", "O", "O", "O", "O", "O", "O", "O", "O", "O", "O", "O", "O", "O", "O", "O", "O", "Sn", "Sn", "Sn", "Ti", "Ti", "Ti", "Ti", "Ti", "Ti", "Ti", "Sn", "Sn", "Sn", "Sr", "Sr", "Sr", "Sr", "Sr", "Sr", "Sr", "Sr", "Sr", "Sr", "Sr", "Sr", "Sr"], "cell": [[5.623, 0.0, 0.0], [0.0, 5.623, 0.0], [-0.028941, 0.0, 47.869489]], "positions": [[1.362762, 1.35618, 47.765522], [1.405773, 1.405782, 8.014635], [1.450116, 1.41302, 16.028413], [4.217273, 1.405718, 8.014643], [4.270223, 1.386574, 16.036354], [1.389885, 4.173928, 47.761207], [1.405727, 4.217282, 8.014635], [1.449256, 4.203114, 16.030001], [4.217227, 4.217218, 8.014643], [4.270139, 4.230975, 16.036879], [0.01363, -0.004481, 2.00266], [6.2e-05, 2e-05, 10.018299], [0.011901, -0.003156, 18.051396], [2.775623, 2.808664, 1.974639], [2.811438, 2.81152, 10.018299], [2.799819, 2.804843, 18.017244], [1.357075, 1.396171, 4.002936], [1.405773, 1.405782, 12.021962], [1.370284, 1.37596, 20.083237], [4.165582, 1.429254, 3.98716], [4.217273, 1.405718, 12.021954], [4.151573, 1.399967, 20.032184], [1.35917, 4.236037, 4.004397], [1.405727, 4.217282, 12.021962], [1.376993, 4.239531, 20.07858], [4.163928, 4.20329, 3.98688], [4.217227, 4.217218, 12.021954], [4.163849, 4.198456, 20.02237], [-0.01418, 5.624911, 6.017611], [-6.2e-05, 5.62298, 14.025618], [2.803995, 2.813476, 6.004271], [2.811562, 2.81148, 14.025618], [2.861422, 2.821794, 22.016398], [-0.012002, 0.103746, -0.055412], [0.0, 0.0, 8.014639], [-0.080973, -0.002743, 16.014732], [2.8115, 2.8115, 8.014639], [2.723809, 2.808236, 16.04843], [0.097875, 0.007608, 3.979363], [0.0, 0.0, 12.021958], [0.08297, -0.011068, 20.019121], [2.902319, 2.819596, 4.009387], [2.8115, 2.8115, 12.021958], [2.903255, 2.801265, 20.071245], [2.827268, 0.02554, 1.988306], [2.811554, 7e-06, 10.018299], [2.813193, -0.006289, 18.03296], [0.018901, 2.834239, 1.987908], [-5.4e-05, 2.811507, 10.018299], [-0.000897, 2.805176, 18.034073], [2.826785, 5.626185, 6.014623], [2.811446, 5.622993, 14.025618], [0.01448, 2.814543, 6.015154], [5.4e-05, 2.811493, 14.025618], [0.017855, 2.795259, 22.011802], [1.560725, 1.315928, 23.909007], [1.325998, 1.538531, 31.769862], [1.307996, 1.54232, 39.733126], [4.269575, 1.508919, 24.157975], [4.071409, 1.334478, 32.181344], [4.051122, 1.320589, 40.122931], [4.24026, 1.373281, 0.005505], [1.38378, 4.108898, 23.970829], [1.529329, 4.288522, 31.767809], [1.526482, 4.291513, 39.728967], [4.11219, 4.25364, 24.146097], [4.274741, 4.084469, 32.179292], [4.273231, 4.070503, 40.119539], [4.204506, 4.191005, 0.001682], [0.208927, 0.029223, 26.065578], [0.265481, 0.025645, 34.007032], [0.215562, 0.013788, 41.963322], [2.605242, 2.791152, 25.976475], [2.519304, 2.837145, 33.91585], [2.541298, 2.833818, 41.871491], [1.235439, 1.51343, 28.185177], [1.255457, 1.477022, 36.155072], [1.176008, 1.527869, 44.059408], [4.109233, 1.240614, 27.838904], [4.133045, 1.272969, 35.74359], [4.065425, 1.20533, 43.767823], [1.503941, 4.384496, 28.167094], [1.458788, 4.350031, 36.15302], [1.504185, 4.401344, 44.066068], [4.38385, 4.112771, 27.821111], [4.336377, 4.145978, 35.741538], [4.37604, 4.086642, 43.775134], [5.491213, 5.608914, 21.979351], [5.352436, 5.591599, 29.944776], [5.326352, 5.597355, 37.889578], [5.455409, 5.585616, 45.891092], [3.072177, 2.789472, 30.038353], [3.072529, 2.785855, 37.980759], [2.934581, 2.755462, 45.932802], [0.009384, -0.008748, 24.029136], [-0.011131, 0.0, 31.974577], [-0.022552, -0.004444, 39.92481], [2.798189, 2.797001, 24.04151], [2.800369, 2.8115, 31.974577], [2.797513, 2.806895, 39.922306], [2.827782, 2.917979, -0.009843], [-0.018241, 0.012706, 28.003155], [-0.015583, 0.0, 35.948305], [-0.006924, -0.006506, 43.91385], [2.811523, 2.819318, 28.009397], [2.795917, 2.8115, 35.948305], [2.778615, 2.800371, 43.90399], [2.806672, 5.602333, 25.991135], [2.814297, 5.555723, 33.960803], [2.801317, 5.542587, 41.921169], [5.621968, 2.792025, 26.017297], [5.593489, 2.744223, 33.962079], [5.586746, 2.734908, 41.924689], [2.84044, -0.023672, 21.97572], [2.786526, 0.073781, 29.986684], [2.777536, 0.067277, 37.935807], [2.788948, 0.061532, 45.931028], [0.008081, 2.889389, 29.987936], [-0.001655, 2.878777, 37.93453], [-0.028392, 2.880615, 45.930921]]}}, "run_times": ["r²SCAN relaxation of a strained layer in the DFT code, 4 runs (20 atoms): 23 to 81 s each on 16 vCPUs (AMD EPYC).", "r²SCAN bands and permittivity of a strained layer in the DFT code (20 atoms): 356 s on 16 vCPUs (AMD EPYC).", "r²SCAN, HSE06, dielectric-dependent hybrid and spin–orbit levels of a strained layer in the DFT code, 2 runs (20 atoms): 140 to 171 s each on 16 vCPUs (AMD EPYC).", "r²SCAN bands and permittivity of a strained layer in the DFT code (20 atoms): 178 s on 16 vCPUs (Intel Xeon).", "r²SCAN relaxation of the superlattice (120 atoms): 248 s on 16 vCPUs (AMD EPYC)."]}